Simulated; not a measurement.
{"formula": "Nd3ReO7", "space_group": "Cmcm", "property": "band gap", "method": {"name": "HSE06, without phonons or spin–orbit coupling", "program": "our DFT code", "known_error": "In our one test on a magnet of a 4d or 5d metal HSE06's gap was about 2 eV wider than the measured one, and in 44 magnetic insulators of 3d metals it missed by 0.7 eV on average."}, "notes": ["Real 4f levels can lie within the gap, and absorb light below it.", "HSE06 with spin–orbit coupling isn't set up here for magnets.", "Spin–orbit coupling, which is left out, may change this gap.", "An atomic sphere holds only a third to three quarters of a 4d or 5d ion's spin.", "Coordinates of k are in the reciprocal axes of the conventional cell.", "The remaining notes are on the crystal's structure and ground state.", "Nd is calculated as trivalent, with its 4f electrons held in the core, so their moment and levels are left out. Its PAW file is pslibrary's, regenerated with an added f projector that was set by agreement with VASP.", "r²SCAN can choose the wrong magnetic order, or give one to a crystal that really has none."], "caution": "Some of these results are doubtful; see the notes after them.", "values": {"band_gap_eV": 1.62, "gap_type": "indirect", "valence_top_at": "zone-boundary point k = (0, 0, 0.5)", "conduction_bottom_at": "Γ", "least_direct_gap_eV": 1.66, "least_direct_gap_at": "zone-boundary point k = (0, 0, 0.5)", "band_gap_with_spin_orbit_eV": null, "sizes_of_the_largest_moments_within_atomic_spheres_μB": {"Re": 0.9}}, "structure": {"cell": {"a": 10.906, "b": 7.416, "c": 7.639}, "sites": [["Nd", "4a", 0, 0, 0], ["Nd", "8g", 0.221, 0.3059, 0.25], ["Re", "4b", 0, 0.5, 0], ["O", "4c", 0, 0.4222, 0.25], ["O", "8g", 0.1309, 0.0249, 0.25], ["O", "16h", 0.1253, 0.3154, 0.5383]], "relaxed_in": "r²SCAN", "starting_structure": "a measured one from the Crystallography Open Database"}, "ground_state": {"method": "r²SCAN", "program": "our DFT code", "energy_above_hull_meV_per_atom": 40, "band_gap_eV": 0.42, "magnetic_order_without_4f_moments": "antiferromagnetic"}, "notes_on_the_results": {"notes": ["HSE06 can hold up moments and open a false gap in a compound of a 4d or 5d metal that is really a metal, as many ruthenates and molybdates are.", "The remaining notes are on the crystal's structure and ground state.", "The ground state leaves out spin–orbit coupling, which is strong on Re, and can change or remove the moments, and with them the order and any gap."]}, "run_times": {"this_property": ["Our DFT code, HSE06 single point with band energies (22 atoms, 36 k-points, bands at 3 k-points, spin-polarised): 7.5 min on 16 vCPUs (AMD EPYC)."]}}